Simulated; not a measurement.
{"film": "amorphous In–Sn–Zn oxide (In:Sn:Zn = 1:1:1)", "defect": "an oxygen vacancy", "series": "Oxygen vacancies in amorphous In–Sn–Zn oxide (In:Sn:Zn = 1:1:1), from site to site", "method": "Plane-wave PAW DFT in our DFT code, at the one k-point (¼, ¼, ¼) and at the film's own fixed lattice. r²SCAN found the structures, with the middle of a smooth cutoff at 330 eV in the searches and then at 540 eV. HSE06, DD-PBE0 and HISS are single points at those structures, at 510 eV. DD-PBE0 has 1/ε∞ = 0.256 of exact exchange, by the film's calculated ε∞, and HISS is a double range-separated hybrid. An even number of electrons was relaxed without spin, and then tested for a lower magnetic state in r²SCAN, but in the hybrids only at saddles with a narrow gap. \"HSE06, relaxed\" is no single point, but has each structure converged again in HSE06. At each charge DFT relaxed starting structures about the site, and for a full shell that stayed there a learned potential proposed more. The lowest form at the site was taken, which needn't be the lowest in the cell. Where hops were searched, it then settled, step by step, into any lower minimum that it reaches with its electrons kept, either over less than 0.2 eV or, if that minimum is no hop away, by a way no higher than its lowest hop. Values are for the settled form unless they say otherwise. A vacancy lies at that O site of the perfect film which is left over when all O are matched to those by the least movement, so it can move while trapped electrons stay on some of the same metals. An ionised one often settles at another site, and its main level then includes that move. Annealing, which wasn't done, would let an ionised one find lower sites and the glass close up further about it, and so raise its levels. Where no other start held two electrons, some moved metals or an O by 1 to 3 Å to make room for them, and how fast such a form arises is unknown. A formation energy has the Fermi level at the conduction edge, counts O from ½O₂ and H from ½H₂ at rest, and has Kumagai and Oba's correction for a charge's images. A level (q/q′) is the Fermi level at which those charges tie. Levels are counted from the same method's conduction edge in the perfect cell, with its atoms at rest, so a negative one is in the gap and a positive one in the band. That edge is at Γ, from a 2×2×2 mesh. Electrons that spread over more than a quarter of the atoms are the band's, and give no value. Atoms' shares and charges, lengths and harmonic wavenumbers are r²SCAN's. A free energy adds the ideal gas and three modes for each atom that comes or goes, and no other change in the film's vibrations or edges. To see whether the glass itself had relaxed, each full shell's form was undone, with any missing O put back in the best of up to 25 holes. A form one hop away wasn't, and may include such a gain. It's the end of one of the lowest few hops, and others may end lower. A metal counts as bonded to O and to H within 2.65 and 2.45 Å for In, 2.6 and 2.35 Å for Sn and 2.5 and 2.25 Å for Zn. A bond to O is broken or made if it passes that by 0.15 Å on both sides. Coordinates are in Å from the O, the vacant site, the H or the middle of two H.", "film's_making": "The film is modelled by 6 cubic and periodic cells of 150 atoms, with no surface and no hydrogen of their own. They're fully oxidised (In at +3, Sn at +4, Zn at +2), so no cation dopes them, and they have no carriers. A learned potential cooled each from a melt, at 30 K/ps from 1,900 to 700 K, at no pressure. Its cations began mixed at random, and cells so small can't show whether they would separate. 1 more of this film's cells was dropped for beginning to crystallise. r²SCAN relaxed the cells to zero pressure, though a cube keeps a shear stress, mostly of 1 to 2 GPa, and aged them: it put a vacancy (neutral, and +2) or a proton at each O, or a hydride beside each metal atom, relaxed, undid that and relaxed again, and kept forms that were over 0.04 eV lower with no O–O or metal–metal bond. A wider search can still find lower ones. A sputtered or ALD film isn't made so, and its structure may differ.", "known_errors": "A random sample of defects was repeated, across some tens of amorphous oxides of In or Sn with various other cations. At the same structures, 34 r²SCAN levels differed in VASP by 0.03 eV, and 70 formation energies by 0.05 (root mean squares; 2 and 4% of the gap). From each method's conduction edge, 136 levels lay on average 0.53 eV higher in r²SCAN than in the RPA with G₀W₀'s edge, and 0.38 higher in HSE06 (20 and 14% of G₀W₀'s gap). DD-PBE0's and HISS's differed from the RPA's by 2 and 4% of it (root mean squares), though their gaps are 19 and 23% wider. None of those was a one-electron level, or that of a hydroxyl's own search. The following tests are of the same methods in amorphous In–Ga–Zn oxides, and not in this film. At 34 sites r²SCAN's search was repeated with twice the effort and another seed. Of their 60 forms, 49 kept their energy within 0.05 eV. Seven came out lower, by up to 0.4 eV (about 30% of r²SCAN's gap), and four higher, by up to 0.75. Forms in five compositions were relaxed again in cells eight times as large, in r²SCAN at the lower cutoff and with no new search. Some bare vacancies then gave their electrons to the band, and fell by 0.4 to 1.5 eV (30% of r²SCAN's gap or more), so the small cell can hold forms that a film wouldn't. They were all three neutral ones whose filled level lay within 0.3 eV of the conduction edge, three of 13 from there to 0.7, and seven of nine at +1 within 0.6, but none of 13 deeper forms. With electrons kept at the defect, 39 levels moved by 0.05 eV (root mean square; 4% of that gap), and 81 formation energies by 0.06, but 20 others, in which more than five atoms move over 0.5 Å, by 0.18 (15%). Where the ionised vacancy barely stays at its site, how far it settles depends on the search. ", "lab_check": "Nothing that this method gives for defects in this film has been checked against measurements. Against six measured amorphous oxides with Sn or Mg, HSE06's gaps were on average 31% too narrow, and HISS's and DD-PBE0's 12 and 15% off (root mean squares). What follows is of the same method in oxides of In, Ga and Zn alone. We found no measured thermodynamic level or formation energy of this defect in an amorphous film, so those and their trends with composition are unchecked. In crystalline ZnO, each method makes the vacancy deep, with no stable +1 charge, as is observed. Its filled level's depth there was 32% (1.0 eV) less than its absorption peak's energy in HSE06, which misses our bar of 0.8 eV, and 9 to 11% less in DD-PBE0 and HISS. With no bar set, 53 neutral vacancies' filled levels in amorphous InGaZnO₄ were compared with the mean optical depths of states in two sorts of transistor, which were put down to vacancies only by comparison with DFT. On average HSE06's were 17 and 31% too shallow, DD-PBE0's 36 and 13% too deep, and HISS's within 15%. HSE06's gap of amorphous InGaZnO₄ is 21% under measured ones, and DD-PBE0's and HISS's are 8 to 9% over.", "cell": {"atoms": "In20 Sn20 Zn20 O90", "side_Å": 12.36, "film's_density_g/cm³": 6.49}, "site": "cell 3, site 62 (SnZn2), an O that was chosen at random, apart from its cell's others, but its defect then led to a lower form of the cell, in which it needn't be a typical one", "that_O_in_the_perfect_film": {"its_metals_(and_how_many_O_each_has)": "Zn at 1.91 Å (4 O), Zn at 1.99 Å (4 O), Sn at 2.05 Å (5 O)", "Bader_charge_e": -1.27, "electron's_potential_energy_over_the_mean_at_O_eV": -0.04, "atoms_within_3.5_Å_xyz": "O 0.00 0.00 0.00; Zn 1.05 0.97 1.28; Zn 1.00 -0.56 -1.62; Sn -1.58 -1.19 0.54; O -0.98 -0.82 2.47; O -1.80 -1.74 -1.39; O 1.92 2.37 -0.02; O 1.10 -2.52 -1.55; O -0.92 2.15 -2.34; O 1.79 0.04 2.90; Zn 1.97 -2.79 0.09; O -0.08 -0.90 -3.29; O 2.50 0.56 -2.27"}, "cell's_gap_eV": {"r²SCAN": 0.97, "HSE06": 2.03, "DD-PBE0": 2.78, "HISS": 2.98, "HSE06, relaxed": 2.12}, "calculated_static_permittivity_in_the_correction": 15.0, "charges": [{"charge": "+2", "starting_structures": "21, of which 21 went to another place or bonding", "has_settled_at_another_O_site": {"its_metals_(and_how_many_O_each_has)": "Zn at 1.94 Å (4 O), In at 2.02 Å (5 O), In at 2.12 Å (6 O)", "Bader_charge_e": -1.23, "electron's_potential_energy_over_the_mean_at_O_eV": 0.55}, "from_the_chosen_site_Å": 5.51, "film's_change": {"furthest_move": "O by 2.36 Å", "move_over_0.5_Å": "3 O and 2 Zn", "bonds_broken": "3 In–O and 4 Zn–O", "bonds_made": "2 In–O, 1 Sn–O and 7 Zn–O"}, "atoms_within_3.5_Å_xyz": "O -1.79 0.48 0.03; O 1.13 0.00 1.57; In -0.76 0.45 -1.83; In 0.31 1.91 0.85; O 0.91 1.77 -1.25; Zn 2.27 -1.23 0.60; O 3.04 -0.59 -1.02; O -0.32 -3.11 -1.07; O -0.58 1.69 2.82; O 0.35 -0.94 -3.18; O -2.15 -1.10 -2.38", "formation_energy_eV": {"r²SCAN": 2.05, "HSE06": 2.2, "DD-PBE0": 2.87, "HISS": 3.28, "HSE06, relaxed": 2.29}, "of_which_the_images'_correction_in_r²SCAN_eV": 0.37, "formation_energy_at_the_chosen_site,_before_it_settles_eV": {"r²SCAN": 3.27, "HSE06": 3.47, "DD-PBE0": 4.14, "HISS": 4.58, "HSE06, relaxed": 3.56}}, {"charge": "+1", "starting_structures": "5, of which 4 gave electrons to the conduction band", "trapped_electrons": {"of_the_highest_filled_level": "Sn with 4 O has 36% (and gains 0.60 e)"}, "film's_change": {"furthest_move": "O by 1.61 Å", "move_over_0.5_Å": "5 O and 4 Zn", "bonds_broken": "3 In–O, 1 Sn–O and 6 Zn–O", "bonds_made": "2 In–O and 8 Zn–O"}, "trapped_electrons'_Kohn–Sham_level_eV": {"r²SCAN": -0.54, "HSE06": -1.13, "DD-PBE0": -1.85, "HISS": -1.78, "HSE06, relaxed": -1.16}, "formation_energy_eV": {"r²SCAN": 3.45, "HSE06": 3.47, "DD-PBE0": 3.81, "HISS": 4.15, "HSE06, relaxed": 3.51}, "of_which_the_images'_correction_in_r²SCAN_eV": 0.06}, {"charge": "0", "starting_structures": "34, of which 1 trapped their charge elsewhere in the film and 9 gave electrons to the conduction band", "trapped_electrons": {"of_the_highest_filled_level": "Sn with 4 O has 34% (and gains 1.01 e)"}, "film's_change": {"furthest_move": "O by 1.61 Å", "move_over_0.5_Å": "6 O and 4 Zn", "bonds_broken": "3 In–O, 1 Sn–O and 6 Zn–O", "bonds_made": "2 In–O and 8 Zn–O"}, "atoms_within_3.5_Å_xyz": "Sn -1.62 -0.98 0.53; Zn 1.95 0.49 0.94; Zn 1.19 -0.86 -1.76; O 2.45 -1.01 -0.17; O 1.85 2.34 -0.05; O -1.13 -0.93 2.65; O 0.37 -2.85 -1.16; O -2.29 -1.76 -1.43; Zn 1.64 -2.83 0.27; O -0.14 -0.88 -3.18; O -1.01 2.20 -2.31; O 1.72 0.02 2.89; O 2.47 0.69 -2.37", "trapped_electrons'_Kohn–Sham_level_eV": {"r²SCAN": -0.18, "HSE06": -0.68, "DD-PBE0": -1.37, "HISS": -1.17, "HSE06, relaxed": -0.81}, "formation_energy_eV": {"r²SCAN": 3.55, "HSE06": 3.35, "DD-PBE0": 3.36, "HISS": 3.67, "HSE06, relaxed": 3.34}, "a_lower_form_one_hop_away": {"hop": "the vacancy moves", "barrier_in_r²SCAN_eV": 0.53, "formation_energy_eV": {"r²SCAN": 3.35, "HSE06": 3.21, "DD-PBE0": 3.24, "HISS": 3.68, "HSE06, relaxed": 3.21}}}], "level_(+2/0)_from_the_conduction_edge_eV": {"r²SCAN": 0.75, "HSE06": 0.57, "DD-PBE0": 0.25, "HISS": 0.19, "HSE06, relaxed": 0.52}, "that_level_with_the_lower_forms_one_hop_away_eV": {"r²SCAN": 0.65, "HSE06": 0.51, "DD-PBE0": 0.19, "HISS": 0.2, "HSE06, relaxed": 0.46}, "stable_charge_at_the_conduction_edge,_before_any_hop": {"r²SCAN": "+2", "HSE06": "+2", "DD-PBE0": "+2", "HISS": "+2", "HSE06, relaxed": "+2"}, "those_methods_agree_on_it": true, "levels_with_every_charge_at_the_chosen_site_eV": {"(+2/0)": {"r²SCAN": 0.14, "HSE06": -0.06, "DD-PBE0": -0.39, "HISS": -0.46, "HSE06, relaxed": -0.11}, "(+2/+1)": {"r²SCAN": 0.19, "HSE06": 0.0, "DD-PBE0": -0.34, "HISS": -0.43, "HSE06, relaxed": -0.04}, "(+1/0)": {"r²SCAN": 0.1, "HSE06": -0.12, "DD-PBE0": -0.45, "HISS": -0.48, "HSE06, relaxed": -0.17}}, "correlation_energy_U_there,_the_second_electron's_level_less_the_first's_eV": {"r²SCAN": -0.09, "HSE06": -0.12, "DD-PBE0": -0.11, "HISS": -0.05, "HSE06, relaxed": -0.13}, "notes": ["Adding this defect and undoing it lowered the cell by 0.10 eV in r²SCAN, so the search began again from the lower cell, in which the chosen O may have moved, and all values are counted from that.", "At charge +1, in r²SCAN, the highest filled level lies over the conduction edge or within 0.6 eV of it, so in a larger cell the band may take its electrons.", "At charge 0, in r²SCAN, the highest filled level lies over the conduction edge or within 0.3 eV of it, so in a larger cell the band may take its electrons.", "At charge 0, a start whose charge was trapped further off, and so doesn't count as this defect's, lay 0.2 eV lower in the search.", "At charge 0, the film doesn't go back once the defect is undone, but in r²SCAN stays 0.11 eV over where it began."], "note_on_the_runs": "A run of rough relaxations has up to four, with the time of all and the steps of the longest.", "run_times": ["rough r²SCAN relaxations of a search, in our DFT code, 66 runs (149 to 150 atoms): 55 to 2,850 s each on 4 vCPUs (AMD EPYC, Intel Xeon).", "relaxations with a learned potential, and not DFT, 2 runs (149 atoms): 4 to 7 s each on one shared H100.", "r²SCAN relaxation and single point, in our DFT code, 7 runs (149 to 150 atoms): 129 to 472 s each on 8 vCPUs (AMD EPYC, Intel Xeon).", "single points in HSE06, DD-PBE0, HISS, with the search for lower states, in our DFT code, 5 runs (149 to 150 atoms): 40 to 121 s each on one H100.", "HSE06 relaxation and single point, in our DFT code, 5 runs (149 to 150 atoms): 21 to 56 s each on one H100.", "the molecule O₂ in each method, in our DFT code (2 atoms): 66 s on one H200.", "r²SCAN force constants by finite differences, in our DFT code (150 atoms): 193 s on 8 vCPUs (AMD EPYC).", "single points in r²SCAN, HSE06, DD-PBE0, HISS, with the search for lower states, in our DFT code (150 atoms): 125 s on one H100.", "single points in HSE06, with the search for lower states, in our DFT code (150 atoms): 41 s on one H100."]}